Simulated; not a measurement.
{"formula": "Pt2.25Sc0.75In", "space_group": "Pm-3m", "property": "random alloy", "of": {"alloy": "(Pt1-xScx)3In", "x": 0.25}, "method": {"name": "r²SCAN on a special quasirandom cell of 64 atoms, at 0 K and without the entropy of mixing", "program": "The DFT code, and icet 4.0 for the arrangement", "known_error": "We have no test on such alloys, and in our tests on eight alloys of two metals, the mixing energy missed the measured or fitted one by 17 meV per atom on average, and by 48 in Cu–Au."}, "notes": ["The distances are means over each shared site's 12 nearest atoms in the structure that is given, and leave out any bond that the cell has formed since.", "Our list of phases has no other structure of this formula, so none was compared."], "caution": "Some of these results are doubtful; see the notes after them.", "values": {"mixing_energy_meV_per_atom": -314.2, "interaction_parameter_eV_per_shared_site": -2.235, "formation_energy_eV_per_atom": -0.73, "net_spin_moment_μB_per_atom": 0.0, "density_g_per_cm3": 13.95, "volume_Å3_per_atom": 17.49, "volume_above_vegards_law_percent": -0.4, "mean_lengths_of_the_given_structures_bonds_Å": {"Pt–Pt": 3.03, "Pt–Sc": 2.84, "Pt–In": 2.94, "Sc–Sc": 3.3, "Sc–In": 3.08}}, "structure": {"cell": {"a": 4.136}, "sites": [[{"Pt": 0.75, "Sc": 0.25}, "3c", 0, 0.5, 0.5], ["In", "1a", 0, 0, 0]], "relaxed_in": "r²SCAN", "starting_structure": "one between the relaxed Pt3In and Sc3In, both begun in the structure of Pt3In, which is a measured one from the Crystallography Open Database"}, "ground_state": {"method": "r²SCAN", "program": "dft", "energy_above_hull_meV_per_atom": 234}, "notes_on_the_results": {"notes": ["The cell didn't keep the structure that is given, since its atoms moved up to 1.0 Å from their sites and it was strained by 8%, so its values are those of a distorted form.", "Among measured and predicted phases the hull is of PtIn2 (Fm-3m), ScPt2 (I4_1/amd) and ScPt3 (Pm-3m), and lies 548 meV per atom below the end members in this structure, from which the mixing energy is taken.", "The mixing energy takes the end members on the cell's own k-points, and would be −314.3 meV per atom with them on their usual meshes. In our tests on small cells of metals, the k-points left errors of up to 4 meV per atom in the mixing energy.", "The cell's spins were started in the ferromagnetic order that was found for Sc3In. No other start was tried, so a lower state may exist, and a real alloy's spins may be disordered. The mixing energy is taken from each end member's own lowest state, which for Pt3In has no moments.", "The cell ended with next to no moment.", "The structure is the supercell's average, in Pt3In's symmetry, and the atoms lie up to 1.04 Å from its sites. A learned potential took the relaxation's first steps, and DFT finished it.", "The formation energy is relative to fcc Pt, hcp Sc (ferromagnetic in r²SCAN, unlike the real metal; the moments lower it by about 40 meV per atom) and tetragonal In."]}, "run_times": {"this_property": ["r²SCAN single point, 20 runs: from 2 s (4 atoms, 500 k-points, light settings) to 3.4 min (4 atoms, 1,920 k-points, spin-polarised) on 4 vCPUs, summing to 9.2 min.", "r²SCAN single point, 2 runs: 36 s (8 atoms, 1,728 k-points, spin-polarised) and 45 min (64 atoms, 120 k-points) on 16 vCPUs (AMD EPYC).", "r²SCAN relaxation, 3 runs (4 atoms, 4 steps): from 11 s (500 k-points, spin-polarised) to 48 s (3,456 k-points) on 4 vCPUs (AMD EPYC), summing to 71 s.", "r²SCAN relaxation, 5 runs (spin-polarised): from 11 s (4 atoms, 2,916 k-points, 2 steps) to 2.5 h (64 atoms, 48 k-points, 4 steps) on 16 vCPUs (AMD EPYC), summing to 4.8 h.", "r²SCAN single point with band energies, 2 runs (4 atoms): 8 s (686 k-points, bands at 140 k-points) and 31 s (3,456 k-points, bands at 118 k-points, spin-polarised) on 4 vCPUs.", "r²SCAN single point with density of states (4 atoms, 2,000 k-points): 11 s on 4 vCPUs (Intel Xeon).", "r²SCAN+SOC single point with density of states (4 atoms, 2,000 k-points): 18 s on 16 vCPUs (Intel Xeon).", "The learned potential PET-MAD, first guess at the structure, which DFT may not use (4 atoms): 10 s on 4 vCPUs (Intel Xeon).", "The learned potential PET-OMat, relaxations of the shaken end members, with the choice of their supercell (64 atoms): 18 s on 4 vCPUs (AMD EPYC).", "icet and the learned potential PET-OMat, search for a special quasirandom structure, and its relaxation to start DFT from (64 atoms): 49 s on 4 vCPUs (AMD EPYC).", "r²SCAN relaxation, unconverged (64 atoms, 48 k-points, spin-polarised, 6 steps): 3.7 h on 16 vCPUs (AMD EPYC).", "Together these used 150 vCPU-hours.", "Of these, the runs added for a random alloy's supercell (methods run: r²SCAN, a learned potential) used 150 vCPU-hours.", "A calculation may also rest on runs that weren't added for it.", "Its runs, timed or not, include those on its pure end members."]}}